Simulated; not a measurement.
{"formula": "La5Si4", "space_group": "P4_12_12", "property": "surface energy and work function", "of": {"face": "(1 0 0)", "termination": "Si, with LaSi at 0.13 Å beneath it as cut"}, "method": {"name": "r²SCAN on a slab", "program": "dft", "known_error": "In our r²SCAN tests on four faces of Fe and Ni, work functions were 0.25 to 1.0 eV too low, and Fe's mean surface energy matched measurement; other magnets' are untested."}, "notes": ["Those differ slightly, which adds to the error of any difference between the runs, and can by itself fail a check.", "The slab was started in the crystal's magnetic order, and no other was tried at the face.", "The surface stress is rough: in our test on one face of a metal, it went from 0.8 to 1.9 N/m with the mesh and the thickness.", "The cut breaks 18.9 La–Si (3.07 to 3.42 Å), 9.5 La–La (3.61 to 4.13 Å) and 1.6 Si–Si (2.44 Å) bonds per nm², for the two new faces together.", "The slab is bare and stoichiometric. A learned potential (PET-OMat) chose its cut and starting positions, from which r²SCAN relaxed it. A reconstruction may have been missed, and no other thickness was tried."], "caution": "The crystal's structure or ground state is in some doubt; see the notes after the results.", "structure": {"cell": {"a": 8.048, "c": 15.755}, "sites": [["La", "4a", 0.1924, 0.1924, 0], ["La", "8b", 0.011, 0.6206, 0.697], ["La", "8b", 0.0225, 0.1261, 0.6255], ["Si", "8b", 0.0797, 0.2895, 0.809], ["Si", "8b", 0.1705, 0.8042, 0.9565]], "relaxed_in": "r²SCAN", "starting_structure": "a measured one from the Crystallography Open Database", "slab": {"atoms": 72, "thickness_A": 16.1, "surface_cell": {"a": 8.05, "b": 15.76, "gamma": 90.0}}}, "values": {"surface_energy_J_per_m2": 0.99, "work_function_eV": 3.15, "tensile_surface_stress_averaged_over_directions_N_per_m": 1.0, "outer_atoms_move_out_from_slab_middle_A": {"Si": -0.36}}, "ground_state": {"method": "r²SCAN", "program": "dft", "energy_above_hull_meV_per_atom": 6, "magnetic_order": "ferromagnetic", "kind_of_order_is_decided_in_this_method": false}, "notes_on_the_results": {"notes": ["Another cut of this face gives 1.03 J/m².", "The remaining notes are on the crystal's structure and ground state.", "The magnetic order is undecided, since the lowest states are too close to rank with confidence. DFT often gives a metal weak moments that the real one lacks, so this one's may not be real."]}, "run_times": {"this_property": ["The learned potential PET-OMat, first guess at the structure, which DFT may not use (36 atoms): 10 s on 4 vCPUs (Intel Xeon).", "The learned potential PET-OMat, screening and relaxations of candidate slabs, 4 runs: from 74 s (at most 96 atoms, 1 face) to 3.4 min (at most 177 atoms, 7 faces) on 16 vCPUs (AMD EPYC), summing to 8.3 min.", "r²SCAN relaxation in a fixed cell, 3 runs (spin-polarised, cell with vacuum): from 12 s (36 atoms, 25 k-points, 6 steps) to 35 s (72 atoms, 12 k-points, 8 steps) on one H100 GPU, summing to 67 s.", "r²SCAN single point, 2 runs (spin-polarised): 21 s (72 atoms, 20 k-points, cell with vacuum) and 24 s (36 atoms, 240 k-points) on one H100 GPU.", "r²SCAN single point (36 atoms, 245 k-points, spin-polarised): 4.0 min on 16 vCPUs (AMD EPYC).", "r²SCAN single point, 2 runs (spin-polarised, cell with vacuum): 11 s (36 atoms, 49 k-points) and 27 s (72 atoms, 20 k-points) on one H100 GPU.", "r²SCAN single point, 4 runs (72 atoms, spin-polarised): from 6.7 min (140 k-points) to 14 min (28 k-points, cell with vacuum) on 32 vCPUs, summing to 40 min.", "r²SCAN single point (36 atoms, 252 k-points, spin-polarised): 7.7 min on 16 vCPUs (AMD EPYC).", "r²SCAN relaxation in a fixed cell, 3 runs (72 atoms, 15 k-points, spin-polarised, cell with vacuum): from 2.3 h (6 steps) to 4.1 h (5 steps) on 16 vCPUs (AMD EPYC), summing to 10 h.", "Together these used 190 vCPU-hours and 2.5 min of an H100.", "These runs were for 6 cuts of its faces together."]}}